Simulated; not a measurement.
{"formula": "Yb(CO3)F", "space_group": "P-62m", "property": "a calculation that gave no result", "of": {"calculation": "a core-hole calculation", "settings": {"element": "F"}}, "method": {"name": "a core-hole calculation in r²SCAN, for the crystal as relaxed in r²SCAN", "program": "VASP 6.6.1"}, "notes": ["The remaining notes are on the crystal's structure and ground state.", "r²SCAN binds trivalent Yb too weakly, by about 0.6 eV for each Yb atom beyond its usual error, and divalent YbCl₂ by 0.4, in our tests against measurement. It also puts Yb's filled 4f levels too high, which narrows the gap of a compound of divalent Yb or closes it.", "r²SCAN can give a metal moments that are too large, or that the real one lacks, and can choose the wrong order."], "caution": "The crystal's structure or ground state is in some doubt; see the notes after the results.", "structure": {"cell": {"a": 6.815, "c": 4.737}, "sites": [["Yb", "3f", 0.3216, 0, 0], ["C", "3g", 0.605, 0, 0.5], ["O", "3g", 0.4169, 0, 0.5], ["O", "6i", 0.6942, 0, 0.2638], ["F", "1a", 0, 0, 0], ["F", "2c", "1/3", "2/3", 0]], "relaxed_in": "r²SCAN", "starting_structure": "a guess, made by putting other elements into another crystal's structure, and relaxing or resizing it with learned potentials"}, "ground_state": {"method": "r²SCAN", "program": "our DFT code", "energy_above_hull_meV_per_atom": 0, "magnetic_order": "ferrimagnetic", "kind_of_order_is_decided_in_this_method": false}, "notes_on_the_results": {"notes": ["It was stopped before it finished.", "The remaining notes are on the crystal's structure and ground state.", "The magnetic order is undecided, since the lowest states are too close to rank with confidence.", "A distortion to a lower symmetry shifts atoms by up to 0.05 Å, which is averaged out in the structure that is given.", "With an open 4f shell on Yb, the crystal may really have a gap: in our tests r²SCAN left none in NaYbS₂, to which HSE06 gave 2.2 eV."]}, "run_times": {"this_calculation": ["VASP, r²SCAN ground state with its core levels, unfinished (36 atoms, 240 k-points, spin-polarised): 16 h on 16 vCPUs (Intel Xeon)."]}}